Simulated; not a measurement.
{"formula": "C3H10HgI3N", "space_group": "P2_1/c", "property": "orbital make-up of the electronic states", "method": {"name": "r²SCAN+rVV10, with Löwdin's projections of the states", "program": "our DFT code", "known_error": "In our tests on 61 crystals, our DFT code and VASP agreed within 0.05 eV on a centre and 1 point on a share nine times in ten, but another choice of orbitals often changes a share by 10 to 60% of itself, and typically moves a centre by 0.1 eV, or by 0.3 for an early metal's d and 0.7 for a metal's p."}, "notes": ["Our DFT code projects the states on free atoms' orbitals, made orthogonal by Löwdin's method, and our own script averages over energy, so counts and shares are approximate.", "A shell's centre is the mean energy of the middle 80% of its filled states, over all its element's atoms, and its marks are the means around their 10% and 90% points. Its count includes its share of the bonds, so a formally empty shell has one too.", "Energies are from the valence-band top, and states are counted down to −12 eV, or −17 for Hg 5d. A shell may have gaps between its marks, so its centre is a mean and needn't be a level. Weight in a distant band can pull a mark far out, and the centre too.", "The shares of the highest filled and the lowest empty state are means over any states that are degenerate with them. Those within 0.3 eV can differ, since a flatter band nearby can outweigh that state.", "These states are calculated without spin–orbit coupling, which would split Hg 5d and I 5p.", "The remaining notes are on the crystal's structure and ground state.", "The gap in r²SCAN+rVV10 is typically 20 to 30% too narrow, by our tests.", "With spin–orbit coupling a gap in r²SCAN+rVV10 is usually too narrow, so it needn't be nearer the real one than the gap without."], "caution": "Some of these results are doubtful; see the notes after them.", "values": {"filled_shells": {"N 2p": {"electrons_per_atom": 2.9, "centre_eV": -7.28, "lower_mark_eV": -11.0, "upper_mark_eV": -4.5}, "H 1s": {"electrons_per_atom": 0.6, "centre_eV": -5.68, "lower_mark_eV": -10.5, "upper_mark_eV": -4.4}, "Hg 5d": {"electrons_per_atom": 10.0, "centre_eV": -5.8, "lower_mark_eV": -6.0, "upper_mark_eV": -5.1}, "C 2p": {"electrons_per_atom": 3.1, "centre_eV": -5.4, "lower_mark_eV": -8.0, "upper_mark_eV": -4.3}, "I 5p": {"electrons_per_atom": 5.5, "centre_eV": -0.89, "lower_mark_eV": -2.9, "upper_mark_eV": -0.2}}, "shares_within_0.3_eV_of_the_valence_band_top_percent": {"I 5p": 94, "Hg 5d": 3, "C 2p": 1, "the rest": 1}, "shares_within_0.3_eV_of_the_conduction_band_bottom_percent": {"I 5p": 41, "H 1s": 1, "C 2p": 1, "the rest": 57}, "shares_of_the_highest_filled_state_percent": {"I 5p": 93, "Hg 5d": 5, "C 2p": 1, "the rest": 2}, "shares_of_the_lowest_empty_state_percent": {"I 5p": 38, "H 1s": 2, "C 2p": 1, "the rest": 59}}, "structure": {"cell": {"a": 8.807, "b": 15.478, "c": 8.609, "beta": 91.05}, "sites": [["N", "4e", 0.2197, 0.0422, 0.2515], ["H", "4e", 0.0584, 0.1039, 0.3915], ["H", "4e", 0.1252, 0.148, 0.1296], ["H", "4e", 0.1406, 0.0021, 0.1989], ["H", "4e", 0.1392, 0.0072, 0.4717], ["H", "4e", 0.2484, 0.1043, 0.4669], ["H", "4e", 0.2901, 0.1021, 0.0447], ["H", "4e", 0.3082, 0.1664, 0.2163], ["H", "4e", 0.3464, 0.5624, 0.8421], ["H", "4e", 0.3975, 0.5285, 0.6519], ["H", "4e", 0.4504, 0.036, 0.3164], ["Hg", "4e", 0.2522, 0.7153, 0.3038], ["C", "4e", 0.1615, 0.0661, 0.407], ["C", "4e", 0.237, 0.1205, 0.1527], ["C", "4e", 0.3645, 0.507, 0.7667], ["I", "4e", 0.0223, 0.6706, 0.7463], ["I", "4e", 0.2056, 0.5401, 0.3292], ["I", "4e", 0.467, 0.7325, 0.0419]], "relaxed_in": "r²SCAN+rVV10", "starting_structure": "a calculated one from the Materials Project"}, "ground_state": {"method": "r²SCAN+rVV10", "program": "our DFT code", "energy_above_hull_meV_per_atom": 64, "magnetic_order": "none"}, "notes_on_the_results": {"notes": ["What a shell has below the lowest energy that is counted, as in the 2s bands of N, O and F, is left out, so its count can be short. That limit may run through a band here, so the marks and centres of N 2p and H 1s may depend on it.", "The rest of the states lies in shells that aren't named, such as most elements' outer s, or in no orbital, as between the atoms. At the conduction-band bottom it is so large that the named shells are a poor description. Most metals' empty p shells aren't projected on, so their neighbours' counts and shares take in part of that weight.", "The remaining notes are on the crystal's structure and ground state.", "The ground state's band edges weren't searched for again with spin–orbit coupling, so its gap with that may be too wide."]}, "run_times": {"this_property": ["Our DFT code, r²SCAN+rVV10 single point with density of states (72 atoms, 3×3×3 k-mesh, 196-point k-mesh for the density of states): 5.2 min on 16 vCPUs (AMD EPYC)."]}}